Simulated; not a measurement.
{"formula": "ScAu6Zn6", "space_group": "Immm", "property": "plasma frequency and Fermi velocity", "method": {"name": "r²SCAN", "program": "The DFT code and BoltzTraP2 26.3.1", "known_error": "In our tests on 28 metals, its plasma frequencies missed the measured ones by 13% in the median and were mostly too high, most of all in the magnets Fe and FeSn, at 1.7 and 2.6 times the measured."}, "notes": ["BoltzTraP2 interpolated the bands from 3357 irreducible k-points. The sums over the Fermi surface are at 300 K, without spin–orbit coupling. The plasma frequency is Drude's, unscreened. All electrons are taken to have one mean free path λ, which isn't calculated. Correlations that make electrons heavier are left out."], "structure": {"cell": {"a": 5.175, "b": 8.903, "c": 9.185}, "sites": [["Sc", "2a", 0, 0, 0], ["Au", "4g", 0, 0.3306, 0], ["Au", "4i", 0, 0, 0.3336], ["Au", "4j", 0.5, 0, 0.1667], ["Zn", "4h", 0, 0.2546, 0.5], ["Zn", "8k", 0.25, 0.25, 0.25]], "relaxed_in": "r²SCAN", "starting_structure": "a calculated one from the Alexandria database"}, "values": {"plasma_frequency_eV": 4.9, "rms_fermi_velocity_1e5_m_per_s": 6.76, "resistivity_times_mean_free_path_1e-16_ohm_m2": 15.1, "lowest_plasma_frequency_eV": 4.71, "highest_plasma_frequency_eV": 5.27, "resistivity_times_mean_free_path_along_best_axis_1e-16_ohm_m2": 13.9, "resistivity_times_mean_free_path_along_worst_axis_1e-16_ohm_m2": 16.4}, "ground_state": {"method": "r²SCAN", "program": "dft", "energy_above_hull_meV_per_atom": 14, "magnetic_order": "none"}, "notes_on_the_results": {"notes": ["The plasma frequency is 5.27 eV along b, 4.71 along a and 4.71 along c, with a root mean square of 4.90. On their own k-mesh, these sums have 0.33 states per eV and atom at the Fermi level.", "The resistivity times λ is 13.9 × 10⁻¹⁶ Ω m² along b, 15.2 along a and 16.4 along c, with a harmonic mean of 15.1."]}, "run_times": {"this_property": ["r²SCAN single point with band energies, 13 runs (13 atoms, 256 k-points): from 14 s (bands at 71 k-points) to 1.7 min (bands at 839 k-points) on 16 vCPUs (Intel Xeon), summing to 11 min.", "BoltzTraP2, band interpolation and Boltzmann transport, 4 runs (13 atoms, 7 bands): from 8 s (71 irreducible k-points) to 14 s (1,220 irreducible k-points) on 4 vCPUs (Intel Xeon), summing to 41 s.", "BoltzTraP2, band interpolation and Boltzmann transport (13 atoms, 7 bands, 3,357 irreducible k-points): 40 s on 32 vCPUs (AMD EPYC).", "Together these used 3.4 vCPU-hours."]}}